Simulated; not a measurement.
{"formula": "MgRh4", "space_group": "I4/m", "property": "relaxed structure and formation energy", "method": {"name": "r²SCAN", "program": "dft", "known_error": "On alloys and other crystals with few anions or none in our tests, it missed measured formation enthalpies by 0.05 eV per atom and volumes by 1.5% on average. Its competing phases and elements may have used any of our builds. Put on one zero, their energies agreed within 0.13 meV per atom in nine of ten, but about one magnetic run in fifty ended in another state."}, "notes": ["A learned potential took the relaxation's first steps, and DFT finished it. No distortion of lower symmetry was looked for, except any that an order of spins or orbitals brings, so the crystal may be unstable against one.", "The hull is built from a list of measured and predicted phases of these elements, in the same method. Most of those were relaxed by a learned potential and then loosely by DFT, which in a few left the potential's cell as it was.", "In our tests the cohesive energies of 22 transition metals missed by 0.4 eV per atom on average, and a compound carries its elements' errors in proportion.", "The states at the Fermi level are averaged over about 0.1 eV.", "The formation energy is relative to hcp Mg and fcc Rh.", "Our list of phases has no other structure of this formula, so none was compared."], "structure": {"cell": {"a": 6.07, "c": 3.832}, "sites": [["Mg", "2a", 0, 0, 0], ["Rh", "8h", 0.1933, 0.4003, 0]], "relaxed_in": "r²SCAN", "before_relaxation": {"source": "a calculated one from the Alexandria database", "space_group": "I4/m", "cell": {"a": 6.129, "c": 3.872}, "sites": [["Mg", "2a", 0, 0, 0], ["Rh", "8h", 0.1943, 0.3991, 0]]}}, "values": {"formation_energy_eV_per_atom": -0.17, "energy_above_hull_meV_per_atom": 50, "cohesive_energy_eV_per_atom": 4.86, "band_gap_eV": 0.0, "states_at_fermi_level_per_eV_per_atom": 0.93, "unenhanced_sommerfeld_coefficient_mJ_per_K2_per_mol_of_atoms": 2.2, "density_g_per_cm3": 10.25, "volume_Å3_per_atom": 14.12, "magnetic_order": "none", "dimensions_of_bonding": 3, "is_polar": false, "nearest_neighbours_Å": {"Rh–Rh": 2.64, "Mg–Rh": 2.7}, "neighbours": {"Mg": "12 Rh (4 at 2.70 and 8 at 2.74 Å) [cuboctahedron]", "Rh": "9 Rh at 2.64 to 2.77 Å and 3 Mg (1 at 2.70 and 2 at 2.74 Å) [cuboctahedron]"}, "shortest_distances_of_other_pairs_Å": {"Mg–Mg": 3.83}, "lowest_mixture_of_other_formulas": [{"formula": "MgRh3", "space_group": "Imm2", "share_of_atoms": 0.6, "formation_energy_eV_per_atom": -0.267, "structure_is_from": "the Materials Project"}, {"formula": "MgRh7", "space_group": "Fm-3m", "share_of_atoms": 0.4, "formation_energy_eV_per_atom": -0.15, "structure_is_from": "Alexandria"}], "energy_above_that_mixture_meV_per_atom": 50}, "notes_on_the_results": {"notes": ["The relaxed crystal is itself among the listed phases, one from Alexandria.", "No lower state came from starting with parallel or opposed spins."]}, "run_times": {"relaxation_and_ground_state": ["The learned potential PET-MAD, first guess at the structure, which DFT may not use (5 atoms): 19 s on 4 vCPUs (Intel Xeon).", "r²SCAN single point, 10 runs: from 7 s (5 atoms, 160 k-points, spin-polarised) to 20 s (5 atoms, 500 k-points, spin-polarised, light settings) on 4 vCPUs (AMD EPYC), summing to 1.9 min.", "r²SCAN single point (10 atoms, 250 k-points, spin-polarised, light settings): 7 s on 16 vCPUs (AMD EPYC).", "r²SCAN relaxation (5 atoms, 640 k-points, 6 steps): 14 s on 4 vCPUs (AMD EPYC).", "r²SCAN single point with band energies (5 atoms, 640 k-points, bands at 411 k-points): 18 s on 4 vCPUs (AMD EPYC).", "Together these used 13 vCPU-minutes."]}}